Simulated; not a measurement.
{"formula": "Au2AgSb", "space_group": "Pmc2_1", "property": "optical response and colour of a metal", "method": {"name": "r²SCAN", "program": "dft", "known_error": "In our tests on 21 metals, its reflectance near 633 nm missed the measured one by 4 percentage points in the median, but by 19 to 28 in copper, TiN and AuAl₂, and in an earlier test by 38 in VN."}, "notes": ["The spectrum is that of independent particles, without local fields or spin–orbit coupling. The free electrons' damping isn't calculated, but taken as 0.1 eV. The transitions between bands are smeared by 0.1 eV, and their lifetimes, which would smooth peaks and dips, are left out.", "A reflectance is a flat surface's at normal incidence, and the colour is that of its mirror reflection in daylight. They and ε are means over polarisations. The film is free-standing and has that mean ε, and the sunlight is AM1.5G. The sphere is far smaller than the wavelength, and a value for a range is a mean over photon energy.", "r²SCAN puts the filled d bands of Au and Ag too high, so any transitions from them begin too low, in a true metal by some tenths of an eV.", "The lowest plasmon is taken as the first energy at which ε₁ rises through zero with an ε₂ under 2, or under 5 if that zero is sharp. The strongest peak of energy loss can lie far higher. Over 8 eV ε₁ often grazes zero, so the plasmon can be many eV wide, and another zero could have counted. Its energy hasn't been tested against measurement."], "structure": {"cell": {"a": 4.526, "b": 6.136, "c": 5.763}, "sites": [["Au", "2a", 0, 0.0351, 0], ["Au", "2b", 0.5, 0.3002, 0.008], ["Ag", "2a", 0, 0.4672, 0.2768], ["Sb", "2b", 0.5, 0.2281, 0.5204]], "relaxed_in": "r²SCAN", "starting_structure": "a calculated one from the Alexandria database"}, "values": {"unscreened_plasma_energy_of_free_electrons_eV": 6.11, "least_unscreened_plasma_energy_over_polarisations_eV": 5.96, "polarisation_of_plasmon_and_onset": "none, as they are those of the mean ε", "lowest_plasmon_eV": 10.68, "interband_onset_eV": null, "reflectance_percent": {"450 nm": 64, "550 nm": 69, "633 nm": 73, "650 nm": 73}, "permittivity_at_633_nm": {"ε1": -17, "ε2": 18}, "interband_ε2": {"0.5 eV": 107, "0.75 eV": 75, "1 eV": 46, "1.25 eV": 36, "1.5 eV": 28, "2 eV": 17, "3 eV": 9.2, "5 eV": 5.3}, "plasmonic_quality_−ε1/ε2_at_633_nm": 0.93, "colour_CIELAB": {"L*": 87, "a*": 0, "b*": 5, "C*": 5}, "sunlight_absorbed_by_an_opaque_piece_percent": 26, "daylight_through_a_10_nm_film_percent": 24, "width_of_hyperbolic_range_eV": 0.0, "absorption_of_a_small_sphere_in_water_um2_per_um3": {"400 to 700 nm": 17, "700 to 1350 nm": 2.9}, "mean_interband_ε2_from_800_to_2500_nm": 55}, "ground_state": {"method": "r²SCAN", "program": "dft", "energy_above_hull_meV_per_atom": 101, "magnetic_order": "none"}, "notes_on_the_results": {"notes": ["The free electrons' plasma energy is 6.11 eV (6.0 along a, 6.0 along b and 6.3 along c). With the transitions between bands, the lowest plasmon lies at 10.68 eV, where the mean ε₁ rises through zero and ε₂, with the free electrons' part, is 1.9.", "The mean ε₂ of the transitions between bands is already over 1 at 0.3 eV, the lowest energy that is looked at, so no onset is given. A clear window, in which it stays under 1 just above the plasmon, is looked for only where the plasmon lies under 5 eV.", "At 633 nm, depending on the polarisation, it reflects 69% along a, 76% along b and 74% along c, a contrast of 7 points.", "The absorption of a small sphere of it in water has no strong, clear peak between 0.5 and 5 eV, but rises to 98 μm² per μm³ by 5 eV. The sphere's plasmon needs ε₁ near −3.5 and a small ε₂."]}, "run_times": {"this_property": ["r²SCAN single point with independent-particle optics (8 atoms, 350 k-points, 175-point k-mesh for the optics, 121 bands, k·p interpolation between the k-points): 2.4 min on 4 vCPUs (Intel Xeon)."]}}